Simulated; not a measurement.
{"formula": "Ca6AgIn2", "space_group": "P4_2/mnm", "property": "electric field gradients and quadrupole couplings", "method": {"name": "r²SCAN", "program": "dft", "known_error": "In our tests on 74 crystals, 83 quadrupole couplings of various elements lay typically 10% from the measured ones, and within 25% four times in five, though small ones can be far off."}, "notes": ["The gradients are for atoms at rest. Vzz is the tensor's principal value of largest size. A coupling is the size of eQVzz/h, for the isotope's tabulated quadrupole moment Q (Stone, IAEA, INDC(NDS)-0833, 2021). A site's number counts its element's sites in the structure's order.", "Spin–orbit coupling is left out, which can move the gradients at and beside In. In our tests it moved some heavy elements' by next to nothing, and Bi's in Bi₂Se₃ by over half."], "caution": "Some of these results are doubtful; see the notes after them.", "structure": {"cell": {"a": 10.251, "c": 5.387}, "sites": [["Ca", "4f", 0.3823, 0.3823, 0], ["Ca", "8i", 0.0343, 0.3015, 0], ["Ag", "2a", 0, 0, 0], ["In", "4g", 0.2876, 0.7124, 0]], "relaxed_in": "r²SCAN", "starting_structure": "a calculated one from the Alexandria database"}, "values": {"sites": {"Ca1": {"Vzz_1e21_V_per_m2": -0.79, "asymmetry": 0.77, "isotope": "43Ca", "quadrupole_coupling_size_MHz": 0.78, "highest_NQR_line_MHz": 0.157}, "Ca2": {"Vzz_1e21_V_per_m2": 1.04, "asymmetry": 0.71, "isotope": "43Ca", "quadrupole_coupling_size_MHz": 1.02, "highest_NQR_line_MHz": 0.208}, "Ag": {"Vzz_1e21_V_per_m2": -2.6, "asymmetry": 0.14}, "In": {"Vzz_1e21_V_per_m2": -6.39, "asymmetry": 0.49, "Vzz_axis": "along c", "isotope": "115In", "quadrupole_coupling_size_MHz": 119, "highest_NQR_line_MHz": 19.5}}}, "ground_state": {"method": "r²SCAN", "program": "dft", "energy_above_hull_meV_per_atom": 15, "magnetic_order": "none"}, "notes_on_the_results": {"notes": ["By Löwdin's projections, In's p orbital along the axis of Vzz holds 1.09 electrons, and the two across it 1.01 each on average. These counts move charge from anions to cations, so they compare only between sites with like neighbours, and to about 0.03 electron. In our tests an imbalance of under 0.2 electron followed the gradient poorly.", "At Ca1, Ca2 and Ag, a coarser mesh of k-points may change the gradient by up to a quarter, or by 0.04 × 10²¹ V/m² where it is small."]}, "run_times": {"this_property": ["r²SCAN single point with electric field gradients, 2 runs (18 atoms): 13 s (160 k-points) and 16 s (350 k-points) on 16 vCPUs.", "r²SCAN single point (18 atoms, 160 k-points): 19 s on 16 vCPUs (AMD EPYC).", "Together these used 13 vCPU-minutes."]}}